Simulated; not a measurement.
{"formula": "TlMnZrF7", "space_group": "Cmcm", "property": "magnetic ground state among collinear orders", "method": {"name": "r²SCAN+U (U = 1.7 eV on Mn)", "program": "dft", "known_error": "On oxides and halides with a U in our tests, it told rightly whether a magnet has a net moment or is an antiferromagnet in 158 of 184, missed measured ordered moments by 0.3 μB on average, and gave an order to 10 of 11 that really have none. Its competing phases and elements may have used one too. Put on one zero, their energies agreed within 0.13 meV per atom in nine of ten, but about one magnetic run in fifty ended in another state."}, "notes": ["The moments are spins alone, and a site's is that within a sphere whose radius is about 0.4 of its atom's shortest bond.", "The values with spin–orbit coupling rest on a further run, with no atom moved and the spins started along c. All the others leave it out.", "A measured crystal that otherwise matches it is reported with a distortion to a lower symmetry, which the calculated one lacks.", "In our tests on five chlorides and bromides, the gap in r²SCAN with a U was up to 1.5 eV too narrow. We have tested no fluoride, whose gap may be several eV too narrow.", "With spin–orbit coupling a gap in r²SCAN+U is usually too narrow, so it needn't be nearer the real one than the gap without."], "caution": "Some of these results are doubtful; see the notes after them.", "values": {"magnetic_order": "antiferromagnetic", "kind_of_order_is_decided_in_this_method": false, "net_moment_μB_per_formula_unit": 0.0, "site_moments_μB": {"Mn": [4.3, -4.3]}, "with_spin_orbit": {"sizes_of_spin_moments_μB": {"Mn": 4.29}}, "without_it_on_the_same_k_points": {"sizes_of_spin_moments_μB": {"Mn": 4.3}}, "list_of_orders": [{"order": "the ground state's order (spins opposed in half of the Mn–Mn pairs at 5.48 Å, half at 5.90 Å and half at 6.42 Å)", "energy_meV_per_magnetic_atom": -0.5}, {"order": "spins opposed in half of the Mn–Mn pairs at 5.48 Å, half at 5.90 Å and all at 6.42 Å", "energy_meV_per_magnetic_atom": -0.3}, {"order": "spins opposed in half of the Mn–Mn pairs at 5.48 Å, half at 5.90 Å and none at 6.42 Å", "energy_meV_per_magnetic_atom": -0.3}, {"order": "spins opposed in half of the Mn–Mn pairs at 5.48 Å, all at 5.90 Å and half at 6.42 Å", "energy_meV_per_magnetic_atom": -0.3}, {"order": "spins opposed in all of the Mn–Mn pairs at 5.48 Å, all at 5.90 Å and none at 6.42 Å", "energy_meV_per_magnetic_atom": -0.1}, {"order": "parallel spins", "energy_meV_per_magnetic_atom": 0}]}, "structure": {"cell": {"a": 6.679, "b": 10.962, "c": 8.299}, "sites": [["Tl", "4a", 0, 0, 0], ["Mn", "4c", 0, 0.3084, 0.25], ["Zr", "4c", 0, 0.6908, 0.25], ["F", "4c", 0, 0.5046, 0.25], ["F", "8f", 0, 0.2999, 0.506], ["F", "8g", 0.1828, 0.848, 0.25], ["F", "8g", 0.198, 0.1416, 0.25]], "relaxed_in": "r²SCAN+U (U = 1.7 eV on Mn)", "starting_structure": "a measured one from the Crystallography Open Database"}, "ground_state": {"method": "r²SCAN+U", "program": "dft", "energy_above_hull_meV_per_atom": 0}, "notes_on_the_results": {"notes": ["By their coarse meshes of k-points, the list's energies can be several meV off.", "The lowest orders that were compared lie within 1 meV per magnetic atom of each other, so in this method the crystal would order only below about 10 K, if at all, unless other pairs of spins couple more strongly.", "The crystal's relaxation began in space group P2_1/m with 20 atoms in the primitive cell, and ended within 0.03 Å of the higher symmetry of space group Cmcm.", "The magnetic order is undecided, since the lowest states are too close to rank with confidence. One of them has a net moment of 5.0 μB per formula unit, and the values are for another. Spins are opposed in half of the Mn–Mn pairs at 5.48 Å and in half at 5.90 Å. The spins form alternating (1 −1 1) layers, 4.7 Å apart.", "This is the lowest state found from nine collinear starts. The list's distances and energies, per Mn, are from rougher runs with fewer k-points, on the structure relaxed from parallel spins. With the two compared states relaxed and with the full k-points, this state lies 0.5 meV per Mn below parallel spins. The gap depends on the order: in r²SCAN+U and on the same k-points, another state, with a net moment of 5.0 μB per formula unit, has a gap that is 0.20 eV narrower. The list leaves out further states, from −0.2 up.", "The ground state's band edges weren't searched for again with spin–orbit coupling, so its gap with that may be too wide."]}}